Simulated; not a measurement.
{"formula": "Ba2Nd2Fe4O11", "space_group": "Cmmm", "property": "electric field gradients and quadrupole couplings", "method": {"name": "r²SCAN+U (U = 2.5 eV on Fe)", "program": "our DFT code", "known_error": "In our tests on 74 crystals, none a known magnet or with a U, 83 quadrupole couplings lay typically 10% from the measured ones, but small ones can be far off, and in four salts with nearly degenerate d orbitals Fe's Mössbauer splittings were mostly 1.6 to 3 times too large."}, "notes": ["The gradients are for atoms at rest. Vzz is the tensor's principal value of largest size. A coupling is the size of eQVzz/h, for the isotope's tabulated quadrupole moment Q (Stone, IAEA, INDC(NDS)-0833, 2021). A site's number counts its element's sites in the structure's order.", "The gradients are those of the magnetic state, whose order, uneven filling of the orbitals or slight distortion can give a site a gradient or an asymmetry that the structure's symmetry forbids. Where it makes a site's atoms differ, the largest is given. An NQR line leaves out the hyperfine field of that order, which would split it.", "Any hyperfine field from the 4f moments of Nd is left out.", "The remaining notes are on the crystal's structure and ground state.", "Nd is calculated as trivalent, with its 4f electrons held in the core, so their moment and levels are left out. Its PAW file is pslibrary's, regenerated with an added f projector that was set by agreement with VASP.", "In our tests on oxides, the gap in r²SCAN with a U missed measured ones by 0.5 eV on average, and was about as often too wide as too narrow.", "r²SCAN+U can choose the wrong magnetic order, or give one to a crystal that really has none."], "caution": "Some of these results are doubtful; see the notes after them.", "values": {"sites": {"Ba": {"Vzz_1e21_V_per_m2": 7.47, "asymmetry": 0.83, "isotope": "137Ba", "quadrupole_coupling_size_MHz": 42.6, "highest_NQR_line_MHz": 23.6}, "Nd": {"Vzz_1e21_V_per_m2": null}, "Fe1": {"Vzz_1e21_V_per_m2": -5.76, "asymmetry": 0.73}, "Fe2": {"Vzz_1e21_V_per_m2": 5.94, "asymmetry": 0.28}, "O1": {"Vzz_1e21_V_per_m2": 3.83, "asymmetry": 0.54, "Vzz_axis": "along b (towards a neighbouring Fe)", "isotope": "17O", "quadrupole_coupling_size_MHz": 2.37, "highest_NQR_line_MHz": 0.678}, "O2": {"Vzz_1e21_V_per_m2": 5.33, "asymmetry": 0.81, "Vzz_axis": "along c", "isotope": "17O", "quadrupole_coupling_size_MHz": 3.3, "highest_NQR_line_MHz": 0.9}, "O3": {"Vzz_1e21_V_per_m2": 3.88, "asymmetry": 0.28, "Vzz_axis": "along c (towards a neighbouring Fe)", "isotope": "17O", "quadrupole_coupling_size_MHz": 2.4, "highest_NQR_line_MHz": 0.71}, "O4": {"Vzz_1e21_V_per_m2": 5.67, "asymmetry": 0.06, "Vzz_axis": "along b (towards a neighbouring Fe)", "isotope": "17O", "quadrupole_coupling_size_MHz": 3.51, "highest_NQR_line_MHz": 1.05}, "O5": {"Vzz_1e21_V_per_m2": 4.73, "asymmetry": 0.4, "Vzz_axis": "towards a neighbouring Fe", "isotope": "17O", "quadrupole_coupling_size_MHz": 2.93, "highest_NQR_line_MHz": 0.853}}}, "structure": {"cell": {"a": 7.988, "b": 15.589, "c": 3.906}, "sites": [["Ba", "4e", 0.25, 0.25, 0], ["Nd", "4g", 0.27, 0, 0], ["Fe", "4j", 0, 0.125, 0.5], ["Fe", "4j", 0, 0.3761, 0.5], ["O", "2c", 0.5, 0, 0.5], ["O", "4i", 0, 0.0922, 0], ["O", "4i", 0, 0.3817, 0], ["O", "4j", 0, 0.2473, 0.5], ["O", "8q", 0.2411, 0.1055, 0.5]], "relaxed_in": "r²SCAN+U (U = 2.5 eV on Fe)", "starting_structure": "a calculated one from the Materials Project"}, "ground_state": {"method": "r²SCAN+U", "program": "our DFT code", "energy_above_hull_meV_per_atom": 2, "magnetic_order_without_4f_moments": "antiferromagnetic"}, "notes_on_the_results": {"notes": ["In 10²¹ V/m², Vzz comes out as +3.22 (asymmetry 0.44) at Nd. That isn't given as a value, since the 4f electrons are frozen as a round shell, which leaves out their own gradient.", "By Löwdin's projections, O2's p orbital along the axis of Vzz holds 1.65 electrons, and the two across it 1.73 each on average; O4's p orbital along the axis of Vzz holds 1.64 electrons, and the two across it 1.73 each on average; O5's p orbital along the axis of Vzz holds 1.66 electrons, and the two across it 1.72 each on average. These counts move charge from anions to cations, so they compare only between sites with like neighbours, and to about 0.03 electron. In our tests an imbalance of under 0.2 electron followed the gradient poorly.", "Where the asymmetry is near 1, Vzz's sign and axis say little."]}, "run_times": {"this_property": ["Our DFT code, r²SCAN+U single point with electric field gradients (38 atoms, 75 k-points, spin-polarised): 28 s on 16 vCPUs (AMD EPYC).", "Our DFT code, r²SCAN+U single point (38 atoms, 75 k-points, spin-polarised): 39 s on 16 vCPUs (AMD EPYC).", "Together these used 18 vCPU-minutes."]}}